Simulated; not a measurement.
{"formula": "GeI2", "space_group": "P-3m1", "property": "a U for most anions' p and metals' d shells, and the gap", "method": {"name": "ACBN0, starting from the crystal as relaxed in r²SCAN+rVV10", "program": "Octopus 16.4; Quantum ESPRESSO 7.5", "run_in": "PBEsol+U by ACBN0", "as_run": ["Octopus calculated a U, less its J, for each shell below, from its own orbitals and occupations by ACBN0, self-consistently in PBEsol, without spin or spin–orbit coupling and with no atom moved."], "by_quantity": ["band gap: PBEsol with ACBN0's U's"], "in_general": "ACBN0 gives most anions' p shells and most metals' filled or filling d shells a U, from their Hartree–Fock energy, self-consistently in PBEsol without spin–orbit coupling. Its orbitals aren't orthogonalised, which can change gaps by 1 eV. A magnet starts from its ground state's order, and its orbitals' states aren't searched. On 67 crystals, four magnetic, our tests missed measured gaps by 0.5 eV on average, and by up to 2.4. Octopus calculates the U's and the bands, and Quantum ESPRESSO checks the gap with the same U's. Our own scripts read the gaps from them."}, "notes": ["Octopus calculated a U, less its J, for each shell below, from its own orbitals and occupations by ACBN0, self-consistently in PBEsol, without spin or spin–orbit coupling and with no atom moved.", "Hubbard U: Ge 3d 20.76 and I 5p 3.98 eV. No other shell gets one. A state counts towards a U by its share on that shell, so the U is smaller, often by half, where the shell's band mixes with another.", "The band edges were sought on the k-mesh, and at the ground state's own edges and nearest valleys."], "structure": {"cell": {"a": 4.223, "c": 6.895}, "sites": [["Ge", "1a", 0, 0, 0], ["I", "2d", "1/3", "2/3", 0.2534]], "relaxed_in": "r²SCAN+rVV10", "starting_structure": "a calculated one from the Materials Cloud three-dimensional crystals database, as copied in the data set Massive Atomic Diversity"}, "values": {"band_gap_by_ACBN0_in_eV": 2.56, "mean_U_of_the_most_electronegative_anion's_p_shell_by_ACBN0_in_eV": 4.0}, "notes_on_the_results": {"notes": ["Band gap: those U's give 2.56 eV (Quantum ESPRESSO, which checks it, gives 2.56 eV). It is indirect, and the least direct one is 2.60 eV. In plain PBEsol, on the same structure, the gap is 1.85 eV."]}, "run_times": {"this_calculation": ["Octopus, PBEsol ACBN0 self-consistent DFT+U ground state with a second run without U (3 atoms, 32 k-points, 26×26×42 real-space grid): 86 s on 16 vCPUs (Intel Xeon)."]}}